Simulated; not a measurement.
{"formula": "Cs2SrPuO6", "space_group": "Fm-3m", "property": "relaxed structure and formation energy", "method": {"name": "r²SCAN", "program": "dft", "known_error": "On compounds of Pa to Cm in our tests, with or without rVV10, it missed over 50 measured formation enthalpies by 0.07 to 0.08 eV per atom and 147 volumes by 2.2% on average."}, "notes": ["A learned potential took the relaxation's first steps, and DFT finished it. No distortion of lower symmetry was looked for, except any that an order of spins or orbitals brings, so the crystal may be unstable against one.", "The values with spin–orbit coupling rest on a further run, with no atom moved. All the others leave it out. With Pa to Cm we haven't tested the coupling's effect on the formation energy against measurement, and it can differ much between functionals and between programs.", "The hull is built from a list of measured and predicted phases of these elements, in the same method. Most of those were relaxed by a learned potential and then loosely by DFT, which in a few left the potential's cell as it was.", "In our tests the cohesive energies of Th to Cm missed by up to 1 eV per atom.", "The density takes Pu's mass number as 244.", "The formation energy is relative to bcc Cs, fcc Sr (ferromagnetic in r²SCAN, unlike the real metal; the moments lower that metal by about 8 meV per Sr atom), distorted δ-Pu (not its usual form, antiferromagnetic in r²SCAN, unlike the real metal) and O₂ molecules.", "Our list of phases has no other structure of this formula, so none was compared.", "Plutonium has no stable isotope, so this crystal is radioactive.", "Its two gaps alone don't show whether spin–orbit coupling has inverted the bands.", "Where empty 5f levels set the gap, that in r²SCAN can be far narrower than a hybrid functional's, and we haven't tested it against measurement.", "With spin–orbit coupling a gap in r²SCAN is usually too narrow, unless the bands are inverted, so it needn't be nearer the real one than the gap without."], "caution": "Some of these results are doubtful; see the notes after them.", "structure": {"cell": {"a": 9.016}, "sites": [["Cs", "8c", 0.25, 0.25, 0.25], ["Sr", "4a", 0, 0, 0], ["Pu", "4b", 0.5, 0.5, 0.5], ["O", "24e", 0.2814, 0, 0]], "relaxed_in": "r²SCAN", "before_relaxation": {"source": "a calculated one from the Alexandria database", "space_group": "Fm-3m", "cell": {"a": 9.116}, "sites": [["Cs", "8c", 0.25, 0.25, 0.25], ["Sr", "4a", 0, 0, 0], ["Pu", "4b", 0.5, 0.5, 0.5], ["O", "24e", 0.2815, 0, 0]]}}, "values": {"formation_energy_eV_per_atom": -2.314, "energy_above_hull_meV_per_atom": 54, "cohesive_energy_eV_per_atom": 4.66, "band_gap_eV": 0.68, "gap_is_direct": true, "least_direct_gap_eV": 0.68, "density_g_per_cm3": 6.29, "volume_Å3_per_atom": 18.32, "magnetic_order": "none", "formation_energy_with_spin_orbit_eV_per_atom": -2.393, "band_gap_with_spin_orbit_eV": 0.29, "least_direct_gap_with_spin_orbit_eV": 0.31, "dimensions_of_bonding": 3, "is_polar": false, "nearest_neighbours_Å": {"Pu–O": 1.97, "Sr–O": 2.54, "Cs–O": 3.2}, "neighbours": {"Cs": "12 O at 3.20 Å [CsO₁₂ cuboctahedron]", "Sr": "6 O at 2.54 Å [SrO₆ octahedron]", "Pu": "6 O at 1.97 Å [PuO₆ octahedron]", "O": "1 Pu at 1.97 Å, 1 Sr at 2.54 Å and 4 Cs at 3.20 Å"}, "shortest_distances_of_other_pairs_Å": {"Cs–Sr": 3.9, "Cs–Pu": 3.9}, "lowest_mixture_of_other_formulas": [{"formula": "CsSr2PuO6", "space_group": "Pnnm", "share_of_atoms": 0.5, "formation_energy_eV_per_atom": -2.731, "structure_is_from": "Alexandria"}, {"formula": "Cs2PuO4", "space_group": "I4/mmm", "share_of_atoms": 0.35, "formation_energy_eV_per_atom": -2.454, "structure_is_from": "the Materials Project"}, {"formula": "CsO2", "space_group": "C2/c", "share_of_atoms": 0.15, "formation_energy_eV_per_atom": -0.957, "structure_is_from": "our own calculations"}], "energy_above_that_mixture_meV_per_atom": 54}, "notes_on_the_results": {"notes": ["With a gap as narrow as this crystal's, r²SCAN can put the wrong valley lowest, as it does in Ge.", "Through its 6 O, Sr shares corners with 6 Pu. Through its 6 O, Pu shares corners with 6 Sr. That count leaves out Cs.", "No moments survive from a start with parallel spins. The first, coarse run had moments, which died in the relaxation.", "The band gap is direct, at Γ."]}, "run_times": {"relaxation_and_ground_state": ["The learned potential PET-OMat, first guess at the structure, which DFT may not use (10 atoms): 8 s on 4 vCPUs (Intel Xeon).", "r²SCAN single point, 4 runs (10 atoms): from 8 s (6×6×6 k-mesh) to 48 s (4×4×4 k-mesh, spin-polarised) on 4 vCPUs (Intel Xeon), summing to 82 s.", "r²SCAN relaxation, 2 runs (10 atoms, 6×6×6 k-mesh, spin-polarised, 3 steps): 9 to 11 s each on 16 vCPUs (AMD EPYC).", "r²SCAN single point with band energies, 2 runs (10 atoms, 5×5×5 k-mesh): 10 s (bands at 12 k-points) and 15 s (bands at 47 k-points) on 4 vCPUs (Intel Xeon).", "r²SCAN+SOC single point with band energies (10 atoms, 4×4×4 k-mesh, bands at 8 k-points): 60 s on 4 vCPUs (Intel Xeon).", "r²SCAN+SOC single point with band energies (10 atoms, 4×4×4 k-mesh, with a search for the band edges over many further k-points): 19 s on 16 vCPUs (AMD EPYC).", "Together these used 22 vCPU-minutes."]}}